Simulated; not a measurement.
{"formula": "SrAg2ZnF8", "space_group": "P-1", "property": "effective masses", "method": {"name": "r²SCAN without spin–orbit coupling or phonons, as the bare bands' conductivity masses, averaged over each edge's carriers at 300 K", "program": "The DFT code and BoltzTraP2 26.3.1", "known_error": "We have no test on magnets or on bands as narrow as its electrons' and holes', whose masses depend strongly on the functional, and whose real carriers often hop as small polarons."}, "notes": ["A carrier's mass is the harmonic mean over directions.", "The distance to the next band is the least at one k-point, among the states within 0.1 eV of the edge.", "The moments are held in their order, which a real crystal may have lost at 300 K. Another order, even of nearly the same energy, can halve or double a heavy mass.", "The remaining notes are on the crystal's structure and ground state.", "r²SCAN can choose the wrong magnetic order, or give one to a crystal that really has none."], "caution": "Some of these results are doubtful; see the notes after them.", "values": {"electron_mass_mₑ": 11, "electron_masses_by_direction_mₑ": {"at 7° from [11−1]": 6.0, "at 14° from [1−10]": 14, "at 25° from [111]": 41}, "electron_density_of_states_mass_mₑ": 9.3, "effective_density_of_conduction_states_at_300_K_per_cm3": 7.2e+20, "distance_to_the_next_conduction_band_of_its_spin_eV": 0.01, "hole_mass_mₑ": 8.9, "hole_masses_by_direction_mₑ": {"at 5° from [1−10]": 4.6, "at 21° from [110]": 12, "at 14° from c": 30}, "hole_density_of_states_mass_mₑ": 10, "effective_density_of_valence_states_at_300_K_per_cm3": 8.5e+20, "distance_to_the_next_valence_band_of_its_spin_eV": 0.05}, "structure": {"cell": {"a": 4.373, "b": 5.242, "c": 7.431, "alpha": 84.18, "beta": 90.22, "gamma": 87.61}, "sites": [["Ag", "2i", 0.4755, 0.4891, 0.2697], ["Sr", "1a", 0, 0, 0], ["Zn", "1b", 0, 0, 0.5], ["F", "2i", 0.1198, 0.7671, 0.3007], ["F", "2i", 0.1343, 0.766, 0.7356], ["F", "2i", 0.3532, 0.2307, 0.4852], ["F", "2i", 0.4443, 0.2599, 0.9619]], "relaxed_in": "r²SCAN", "starting_structure": "a calculated one from the Alexandria database"}, "ground_state": {"method": "r²SCAN", "program": "dft", "energy_above_hull_meV_per_atom": 60, "magnetic_order": "antiferromagnetic"}, "notes_on_the_results": {"notes": ["The gap of these bands, 1.13 eV, is well under HSE06's, 2.90, so their edges may be other states than the real ones, or have other shapes.", "The magnetic cell is twice as large as the crystal's primitive cell. That folds the bands, so the next band can be the same one, brought from another wavevector.", "The remaining notes are on the crystal's structure and ground state.", "Without a U, the gap in r²SCAN of a compound with moments on an open d shell can be several times too narrow."]}, "run_times": {"this_property": ["r²SCAN single point with band energies, 6 runs (24 atoms, 120 k-points, spin-polarised): from 27 s (bands at 1 k-point) to 82 s (bands at 320 k-points) on 16 vCPUs (AMD EPYC), summing to 5.6 min.", "BoltzTraP2, band interpolation and Boltzmann transport (24 atoms, 10 bands, 390 irreducible k-points): 8 s on 4 vCPUs (Intel Xeon).", "Together these used 90 vCPU-minutes."]}}